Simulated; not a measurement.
{"formula": "C5H9Cl5MoNO2", "space_group": "P2_1", "property": "surface energy and band edges", "of": {"face": "(0 0 1)", "termination": "Cl (out of HCl), with H (out of HCl) at 0.39 Å and C at 1.38 Å beneath it as cut"}, "method": {"name": "r²SCAN+rVV10 on a slab, with HSE06 for the band edges that are marked so", "program": "dft", "known_error": "Magnets with a gap are untested, and on ten faces of other crystals ionisation energies were on average 0.8 eV too low in r²SCAN and 0.4 eV off in HSE06, and up to 1.7 and 1.1 too low."}, "notes": ["The slab was started in the crystal's magnetic order, and no other was tried at the face.", "Layers, chains or molecules can stay where the learned potential left them, with forces under the limit, so the outer atoms' moves are unsure.", "The moments are sizes, for each element's outermost atoms, however deep those lie. Each is within a sphere whose radius is about 0.4 of its atom's shortest bond, so a change in that bond at the face changes the value by that alone.", "The cut isn't flat, but goes round some atoms.", "The cut breaks no bond between nearest neighbours.", "The slab's atoms weren't shaken in DFT, so any distortion that orders the orbitals at the face may have been missed. In our tests with a U on six faces whose ions have a choice of orbitals, shaking lowered two surface energies, by 12 and 23%.", "The slab is bare and stoichiometric. A learned potential (PET-OMat) chose its cut and starting positions, from which r²SCAN+rVV10 relaxed it, with its middle held. A reconstruction may have been missed.", "The remaining notes are on the crystal's structure and ground state.", "Without a U, the gap in r²SCAN+rVV10 of a compound with moments on an open d shell can be several times too narrow.", "r²SCAN+rVV10 can choose the wrong magnetic order, or give one to a crystal that really has none."], "caution": "The crystal's structure or ground state is in some doubt; see the notes after the results.", "values": {"surface_energy_J_per_m2": 0.12, "ionisation_energy_eV": 5.64, "electron_affinity_eV": 3.84, "ionisation_energy_hse06_eV": 6.47, "electron_affinity_hse06_eV": 3.47, "gap_at_face_eV": 1.8, "tensile_surface_stress_averaged_over_directions_N_per_m": 0.0, "outer_atoms_move_out_from_slab_middle_A": {"Cl": -0.02}, "moment_within_spheres_of_topmost_atoms_μB": {"Mo": 0.37}, "their_moment_within_spheres_in_the_crystal_μB": {"Mo": 0.37}}, "structure": {"cell": {"a": 7.994, "b": 6.532, "c": 11.443, "beta": 96.25}, "sites": [["N", "2a", 0.1427, 0.0051, 0.2106], ["H", "2a", 0.0391, 0.8751, 0.6475], ["H", "2a", 0.049, 0.298, 0.1606], ["H", "2a", 0.0664, 0.6129, 0.6161], ["H", "2a", 0.0853, 0.8644, 0.1987], ["H", "2a", 0.1085, 0.6071, 0.8304], ["H", "2a", 0.2146, 0.0245, 0.142], ["H", "2a", 0.2176, 0.1918, 0.4831], ["H", "2a", 0.2667, 0.3353, 0.3604], ["H", "2a", 0.3849, 0.0113, 0.3103], ["Mo", "2a", 0.3825, 0.0802, 0.8563], ["C", "2a", 0.009, 0.1696, 0.2114], ["C", "2a", 0.01, 0.222, 0.3407], ["C", "2a", 0.1955, 0.2045, 0.3878], ["C", "2a", 0.2162, 0.8246, 0.3968], ["C", "2a", 0.2529, 0.011, 0.3262], ["O", "2a", 0.0949, 0.7187, 0.3805], ["O", "2a", 0.3223, 0.8577, 0.7979], ["Cl", "2a", 0.1294, 0.1899, 0.9296], ["Cl", "2a", 0.3239, 0.3108, 0.7009], ["Cl", "2a", 0.3311, 0.5714, 0.1784], ["Cl", "2a", 0.3705, 0.7875, 0.5178], ["Cl", "2a", 0.478, 1.0057, 0.0559]], "relaxed_in": "r²SCAN+rVV10", "starting_structure": "a measured one from the Crystallography Open Database", "slab": {"atoms": 92, "thickness_A": 22.8, "surface_cell": {"a": 6.53, "b": 7.99, "gamma": 90.0}}}, "ground_state": {"method": "r²SCAN+rVV10", "program": "dft", "energy_above_hull_meV_per_atom": 144, "magnetic_order": "ferromagnetic", "kind_of_order_is_decided_in_this_method": false}, "notes_on_the_results": {"notes": ["The remaining notes are on the crystal's structure and ground state.", "The magnetic order is undecided, since the lowest states are too close to rank with confidence."]}, "run_times": {"this_property": ["The learned potential PET-OMat, first guess at the structure, which DFT may not use (46 atoms): 18 s on 4 vCPUs (Intel Xeon).", "The learned potential PET-OMat, screening and relaxations of candidate slabs, 6 runs: from 8 s (at most 96 atoms) to 9.9 min (at most 200 atoms, 6 faces) on 16 vCPUs, summing to 34 min.", "r²SCAN+rVV10 relaxation in a fixed cell, 4 runs (spin-polarised, cell with vacuum): from 30 s (46 atoms, 9 k-points, 10 steps) to 2.2 min (92 atoms, 9 k-points, 7 steps) on 16 vCPUs, summing to 6.2 min.", "r²SCAN+rVV10 single point, 13 runs (spin-polarised): from 12 s (46 atoms, 4 k-points, cell with vacuum) to 3.4 min (138 atoms, 8 k-points, cell with vacuum) on 16 vCPUs, summing to 14 min.", "r²SCAN+rVV10 single point with band energies, 3 runs (spin-polarised): from 9 s (46 atoms, 18 k-points, bands at 1 k-point) to 4.9 min (138 atoms, 8 k-points, bands at 14 k-points, cell with vacuum) on 16 vCPUs, summing to 6.0 min.", "HSE06 single point with band energies (46 atoms, 18 k-points, bands at 3 k-points, spin-polarised): 1.8 min on 32 vCPUs (Intel Xeon).", "HSE06 single point, 2 runs (4 k-points, spin-polarised, cell with vacuum): 91 s (92 atoms) and 93 s (46 atoms) on 16 vCPUs.", "Together these used 18 vCPU-hours.", "These runs were for 5 cuts of its faces together."]}}